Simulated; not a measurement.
{"formula": "AlVTe2O8", "space_group": "P2_1/c", "property": "an insulator's quasiparticle gap, with spin–orbit coupling", "method": {"name": "G₀W₀ with spin–orbit coupling, starting from the crystal as relaxed in r²SCAN+rVV10", "program": "dft", "run_in": "G₀W₀ with spin–orbit coupling", "as_run": ["G₀W₀ from r²SCAN, by the DFT code, on the structure that r²SCAN+rVV10 relaxed in the DFT code, with the screening's full dependence on frequency and without phonons. Each band edge is then moved as spin–orbit coupling moves it in r²SCAN."], "by_quantity": ["band gap, least direct gap: G₀W₀ from r²SCAN, plus r²SCAN's shift by spin–orbit coupling"], "in_general": "One step of many-body perturbation theory corrects the band edges, usually r²SCAN's. With elements beyond Ni, each then moves as spin–orbit coupling moves it in r²SCAN. Excitons and phonons are left out. On 23 heavy-atom crystals it missed measured gaps by 0.2 eV on average and 0.9 at worst, mostly too wide. Beyond those, CsF's was 0.8 too narrow. Those tests extrapolated the basis, where this calculation takes the DFT code's correction for it, and their errors needn't hold where compact d or f levels form a band edge. The DFT code calculates the quasiparticle levels, and r²SCAN's with and without the coupling. Our own scripts extrapolate the first in k-points, apply the DFT code's correction for the incomplete basis, interpolate them onto the crystal's denser bands, and add the coupling's effect.", "caveats": ["No parameter was fitted to measurement, but r²SCAN is G₀W₀'s usual start here because it came nearest to measured gaps in tests, which may have included this crystal."]}, "notes": ["G₀W₀ from r²SCAN, by the DFT code, on the structure that r²SCAN+rVV10 relaxed in the DFT code, with the screening's full dependence on frequency and without phonons. Each band edge is then moved as spin–orbit coupling moves it in r²SCAN."], "caution": "Some of these results are doubtful; see the notes after them.", "structure": {"cell": {"a": 7.846, "b": 4.8, "c": 17.574, "beta": 113.23}, "sites": [["Al", "4e", 0.011, 0.2498, 0.1758], ["V", "4e", 0.2766, 0.2272, 0.4288], ["Te", "4e", 0.205, 0.6723, 0.0675], ["Te", "4e", 0.3339, 0.7373, 0.7796], ["O", "4e", 0.0332, 0.0798, 0.5796], ["O", "4e", 0.0989, 0.0449, 0.9008], ["O", "4e", 0.0991, 0.5689, 0.2501], ["O", "4e", 0.2226, 0.5675, 0.8624], ["O", "4e", 0.2342, 0.0769, 0.2148], ["O", "4e", 0.3335, 0.1094, 0.5336], ["O", "4e", 0.3738, 0.6116, 0.1795], ["O", "4e", 0.4522, 0.1234, 0.9196]], "relaxed_in": "r²SCAN+rVV10", "starting_structure": "a measured one from the Crystallography Open Database"}, "values": {"band_gap_by_G₀W₀_plus_r²SCAN's_shift_by_spin–orbit_coupling_in_eV": 4.46, "least_direct_gap_by_G₀W₀_plus_r²SCAN's_shift_by_spin–orbit_coupling_in_eV": 4.48, "excess_of_the_least_direct_gap_over_the_band_gap_by_G₀W₀_plus_r²SCAN's_shift_by_spin–orbit_coupling_in_eV": 0.02}, "notes_on_the_results": {"notes": ["Band gap in G₀W₀, with spin–orbit coupling: 4.46 eV, indirect, from a point near k = (0.41, 0, −0.51) to the zone-boundary point k = (0.5, 0, 0). At their nearest, the two edges' k-points lie 0.17 Å⁻¹ apart. The least direct gap is 4.48 eV, at the zone-boundary point k = (0.5, 0, −0.5). Other k-points, in another valley or along a flat band, lie so near an edge in energy that whether the gap is direct is too close to tell. Taken at face value, the valence band is 0.01 eV lower at a point near k = (0, 0.29, 0) than at a point near k = (0.41, 0, −0.51). Here k is in the reciprocal axes of the conventional cell. Without the coupling the band gap is 4.47 eV. The steps and the error that follow are of that gap.", "In r²SCAN without rVV10, G₀W₀'s two edge states lie 2.95 eV apart. The quasiparticles' weights Z are 0.77 at the top and 0.75 at the bottom.", "Convergence: 12 k-points, with the screening and the empty bands cut off at 100 eV, give an unconverged 4.68 eV between the final edge states. Extrapolating the mesh, from 6 and 12 points, changes that by −0.02 eV. The DFT code's own correction for the incomplete basis, taken from two further runs on that finer mesh, one without it and one with it and with the program's own choice of bands and screening cutoff, changes those states' separation by −0.19 eV. An edge lies between the mesh's points, where the correction is interpolated. The numerical error is about ±0.25 eV, mostly from the basis. That error's share from the basis isn't measured for this crystal, but is taken as 40% of the correction, and at least 0.25 eV.", "The compact d levels of V converge very slowly with the basis in GW, so where they form a band edge, the gap rests on the DFT code's correction for that basis, and may be off by a few tenths of an eV. But its accuracy isn't established for V, where the error may be larger."], "on_the_method": {"caveats": ["The compact d levels of V converge very slowly with the basis in GW, so where they form a band edge, the gap rests on the DFT code's correction for that basis, and may be off by a few tenths of an eV. But its accuracy isn't established for V, where the error may be larger.", "An edge lies between the mesh's points, where the correction is interpolated. The numerical error is about ±0.25 eV, mostly from the basis. That error's share from the basis isn't measured for this crystal, but is taken as 40% of the correction, and at least 0.25 eV."], "uncertainty_of_the_calculation": {"band gap": "0.25 eV"}}}, "run_times": {"this_calculation": ["G₀W₀@r²SCAN quasiparticle energies with their ground state (48 atoms, 6 k-points, 1,573 bands, 100 eV screening cutoff): 54 s on 16 vCPUs (AMD EPYC).", "G₀W₀@r²SCAN quasiparticle energies with their ground state (48 atoms, 12 k-points, 1,573 bands, 100 eV screening cutoff): 2.1 min on 60 vCPUs (AMD EPYC).", "G₀W₀@r²SCAN quasiparticle energies without the basis correction, with their ground state (48 atoms, 12 k-points, 1,573 bands, 100 eV screening cutoff): 83 s on 16 vCPUs (Intel Xeon).", "G₀W₀@r²SCAN quasiparticle energies with the basis correction, with their ground state (48 atoms, 12 k-points, 1,010 bands, 101 eV screening cutoff): 77 s on 16 vCPUs (Intel Xeon).", "r²SCAN+rVV10 single point with band energies, 2 runs (48 atoms, 18 k-points): 8 s (bands at 6 k-points) and 11 s (bands at 2 k-points) on 16 vCPUs (AMD EPYC).", "r²SCAN single point, 2 runs (48 atoms): 13 s (18 k-points) and 27 s (70 k-points) on 16 vCPUs (AMD EPYC).", "r²SCAN single point with band energies, 4 runs (48 atoms, 18 k-points): from 24 s (bands at 33 k-points) to 38 s (bands at 53 k-points) on 16 vCPUs, summing to 1.9 min.", "r²SCAN+SOC single point with band energies (48 atoms, 18 k-points, with a search for the band edges over many further k-points): 52 s on 16 vCPUs (AMD EPYC).", "Together these used 4.1 vCPU-hours."]}}